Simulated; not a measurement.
{"formula": "Ag2Ga2Te3Se", "space_group": "C2", "property": "point defect", "of": {"defect": "Ga on Ag's site"}, "method": {"name": "HSE06 supercell at one k-point, with the atoms held where r²SCAN+rVV10 left them after a search in PBEsol, and corrected for its size", "program": "VASP 6.6.1, with our DFT code for the band gap and the permittivities, and pydefect 0.10.1 for the correction", "known_error": "This sort of defect wasn't checked systematically, but donors' levels deeper than 0.1 eV were 0.3 eV from measured ones on average, and anion vacancies' 0.5 eV."}, "notes": ["Charges from +2 to 0 were calculated, in a supercell of 48 atoms whose images lie 11.6 Å apart. There, at one mean-value k-point, away from Γ, VASP relaxed eleven defect structures with PBEsol, and then, with r²SCAN+rVV10, the best at each charge that the defect held. A relaxation stops, often at its first step in the second functional, once it is predicted to gain under 4 meV more in the first or 8 meV in the second, and that gain is counted. One that runs out of steps may have up to 50 meV left. The size correction (after Kumagai and Oba) uses a static permittivity of 11.6 to 12.0 by axis.", "Only the nearest neighbours are listed, so longer bonds may be left out.", "The remaining notes are on the crystal's structure and ground state.", "r²SCAN+rVV10 puts Cu's and Ag's filled d levels too high, so such a compound's gap is typically 0.6 to 1.1 eV too narrow, and can close.", "With spin–orbit coupling a gap in r²SCAN+rVV10 is usually too narrow, so it needn't be nearer the real one than the gap without."], "caution": "Some of these results are doubtful; see the notes after them.", "structure": {"cell": {"a": 13.197, "b": 6.291, "c": 6.198, "beta": 117.02}, "sites": [["Ag", "4c", 0.1179, 0, 0.857], ["Ga", "4c", 0.1218, 0.4778, 0.3822], ["Te", "2a", 0, 0.7118, 0], ["Te", "4c", 0.2499, 0.7345, 0.7341], ["Se", "2b", 0, 0.2663, 0.5]], "relaxed_in": "r²SCAN+rVV10", "starting_structure": "a calculated one from the Open Quantum Materials Database"}, "values": {"host_band_gap_eV": 1.26, "stable_charges": [2, 0], "further_charges_may_be_stable": true, "transition_levels": [{"charges": "+2/0", "above_valence_band_eV": 0.77, "below_conduction_band_eV": 0.49}]}, "ground_state": {"method": "r²SCAN+rVV10", "program": "our DFT code", "energy_above_hull_meV_per_atom": 9, "magnetic_order": "none"}, "notes_on_the_results": {"notes": ["VASP then ran HSE06 on four of the defect's structures and on the perfect cell, with the atoms held. Those are the states that were stable in r²SCAN or might become so, and the hybrid hasn't tested any other charge. The valence-band top is the perfect cell's highest level, moved by r²SCAN's step from its k-point to the true top, and the gap of 1.3 eV is HSE06's by our DFT code. These values leave out spin–orbit coupling, which narrows the ground state's gap by 0.14 eV.", "As the Fermi level rises through the gap, the defect's charge goes from +2 to 0. (+2/0) lies 0.77 eV above the valence-band top and 0.49 eV below the conduction-band bottom. It takes more than one electron at once, but there the charge +1 lies 0.01 eV higher, so near that a negative U isn't shown. No negative state was found to be stable in the gap.", "Counting from the valence-band top, the study from r²SCAN+rVV10's energies, in the same gap, has (+2/+1) at 0.70 eV; (+1/0) at 0.74 eV.", "At a charge of +2, it has 1 Se at 2.52 Å and 3 Te at 2.65 to 2.68 Å, where Ag had 1 Se at 2.65 Å and 3 Te at 2.76 to 2.78 Å. At a charge of 0, it has 1 Se at 2.67 Å and 3 Te at 2.86 to 3.06 Å, where Ag had 1 Se at 2.65 Å and 3 Te at 2.76 to 2.78 Å, and lies 0.8 Å off the site.", "No run was made at a negative charge, since the search stops where PBEsol shows no level of the defect's own for more electrons, so such a state isn't ruled out."]}, "run_times": {"this_property": ["Our DFT code, r²SCAN single point, 2 runs (8 atoms): 12 s (48 k-points) and 27 s (180 k-points) on 4 vCPUs (AMD EPYC).", "Our DFT code, r²SCAN single point with band energies (8 atoms, 120 k-points, bands at 157 k-points): 16 s on 16 vCPUs (AMD EPYC).", "Our DFT code, r²SCAN single point with band energies, 2 runs (8 atoms): 22 s (120 k-points, bands at 5 k-points) and 23 s (75 k-points, bands at 4 k-points) on 4 vCPUs (AMD EPYC).", "Our DFT code, HSE06 single point with band energies (8 atoms, 75 k-points, bands at 1 k-point): 2.2 min on 16 vCPUs (AMD EPYC).", "Our DFT code, HSE06 single point (8 atoms, 75 k-points): 2.1 min on 16 vCPUs (AMD EPYC).", "Our DFT code, r²SCAN DFPT Γ-point phonons, permittivity and Born charges with their ground state (8 atoms, 180 k-points, further k-points of its own for the field's response): 4.6 min on 16 vCPUs (AMD EPYC).", "pydefect, finite-size charge corrections, 14 runs: 2 to 3 s each on 4 vCPUs, summing to 34 s.", "Its runs, timed or not, include those on the perfect crystal, and the semilocal search for the defect's structures."]}}